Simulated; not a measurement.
{"material": "amorphous Si₉Ge₇Te₆₂Se₂₂", "nominal_atomic_percent": {"Ge": 7.0, "Se": 22.0, "Si": 9.0, "Te": 62.0}, "how_its_cells_were_made": "A learned potential (a NEP) cooled 6 melts of about 100 atoms (starting temperature 1200 K) at 0.7 K/ps, under 0.3 GPa, and another, PET-MAD, annealed them. VASP, in r²SCAN+rVV10 without spin, then relaxed each glass's atoms and volume at 0 K. The melts were cooled under a load, which was chosen to bring six trial glasses near their measured densities. So fast a quench leaves more disorder than a real glass has, and the composition may really crystallise or unmix.", "cell": "Number 4 of 6. One cell's values scatter about the glass's.", "atoms_in_the_cell": {"Ge": 7, "Se": 22, "Si": 9, "Te": 62}, "structure": {"method": "A learned potential's quench, last relaxed in r²SCAN+rVV10 by our DFT code.", "cubic_cell_side_angstrom": 15.11, "positions_angstrom": {"Ge": [[13.86, 9.86, 12.49], [12.76, 9.36, 0.96], [9.94, 6.98, 8.87], [4.98, 14.12, 2.35], [0.38, 5.09, 8.06], [3.82, 10.95, 1.93], [6.34, 2.69, 2.53]], "Se": [[7.83, 4.08, 4.19], [14.26, 7.02, 7.49], [2.68, 0.9, 5.73], [14.27, 11.16, 1.11], [2.88, 13.09, 2.71], [4.24, 3.7, 3.56], [8.9, 7.65, 4.76], [11.51, 5.37, 9.63], [13.75, 8.17, 10.76], [0.36, 14.63, 8.38], [8.38, 5.54, 7.77], [2.74, 9.51, 7.73], [14.06, 3.21, 8.53], [7.19, 9.09, 7.44], [1.81, 5.94, 9.73], [5.59, 2.98, 6.94], [1.74, 12.57, 5.76], [10.99, 8.78, 7.66], [5.32, 6.48, 5.74], [2.7, 2.13, 9.04], [2.12, 8.18, 12.22], [4.24, 13.81, 8.18]], "Si": [[2.06, 10.33, 5.76], [7.4, 7.06, 6.37], [2.52, 0.13, 7.91], [3.31, 2.78, 6.92], [0.28, 12.49, 7.53], [5.8, 4.33, 5.07], [0.47, 6.9, 11.32], [12.15, 4.23, 7.73], [9.21, 9.31, 6.32]], "Te": [[0.94, 3.78, 2.49], [14.17, 5.29, 12.59], [14.32, 0.97, 12.16], [0.92, 10.73, 9.24], [9.16, 7.91, 11.18], [9.34, 11.69, 5.54], [10.84, 5.67, 13.97], [4.67, 0.93, 0.53], [9.19, 1.3, 1.46], [11.76, 0.2, 7.06], [4.62, 8.92, 14.86], [6.51, 11.91, 1.99], [0.82, 9.52, 14.03], [12.78, 15.02, 0.02], [5.61, 0.29, 11.84], [2.18, 5.3, 0.29], [5.16, 7.58, 10.56], [7.39, 2.95, 13.4], [6.65, 11.13, 4.68], [6.34, 7.67, 13.02], [4.19, 6.81, 1.6], [13.82, 7.04, 1.68], [10.9, 13.1, 14.44], [13.63, 3.25, 0.76], [10.42, 2.64, 6.76], [11.96, 0.28, 9.77], [1.77, 13.45, 14.38], [14.22, 2.62, 4.6], [8.14, 13.71, 8.72], [14.58, 14.96, 3.97], [11.62, 9.45, 13.72], [0.67, 3.13, 13.31], [7.91, 11.46, 12.96], [14.85, 9.35, 4.99], [9.87, 13.72, 10.88], [13.66, 11.7, 3.73], [9.36, 5.88, 1.21], [1.0, 8.08, 2.83], [12.77, 5.77, 5.81], [4.1, 3.89, 13.9], [11.2, 11.29, 10.33], [1.91, 0.76, 0.63], [8.54, 14.72, 14.5], [13.74, 12.16, 11.14], [13.04, 12.0, 6.73], [10.74, 9.87, 2.54], [5.01, 4.83, 10.24], [3.84, 9.45, 4.24], [2.02, 4.77, 6.06], [7.45, 1.02, 9.83], [4.49, 13.11, 10.72], [7.86, 10.27, 10.43], [7.57, 4.31, 10.98], [6.36, 4.79, 0.24], [6.03, 0.26, 4.46], [12.0, 3.19, 3.11], [8.85, 8.59, 0.97], [8.62, 14.86, 3.73], [11.22, 2.95, 14.15], [1.48, 14.46, 11.82], [5.28, 11.9, 13.61], [12.2, 14.49, 2.78]]}}, "density": {"method": "The volume that VASP's r²SCAN+rVV10 gave after the learned potential's quench.", "known_error": "It was about 4% under the measured density in 32 chalcogenide glasses and films.", "g_per_cm3": 5.01}, "thermal_conductivity": {"method": "Calculated by the harmonic theory of Allen and Feldman, in r²SCAN+rVV10 without spin, by our plane-wave PAW DFT code. That relaxed the cell's atoms again at its volume, to 0.003 eV/Å, and found its force constants by perturbation theory, at 300 eV and Γ. They were interpolated to 4×4×4 wavevectors, with the long-ranged forces of the Born charges. A mode's diffusivity sums its couplings to the others by the heat flux, and we gave that sum's delta function a Gaussian's standard deviation of 0.3 meV, which is four spacings of the lower half of the modes. The modes have Bose–Einstein statistics, and the structure is frozen at every temperature. Anharmonicity, the long free paths of sound waves, any electrons' heat and a film's interfaces are left out.", "known_error": "It usually reads low, and it failed its check on changes. For about 35 chalcogenide glasses and films at room temperature, it gave a median of about 0.75 of the measured value, and 0.6 to 1.15 for eight in ten. Most bulk selenides read about 0.7, as did Ge₂Sb₂Te₅, the best-measured film, while one laboratory's films and two Te-rich glasses mostly read high. It followed the changes among bulk Ge–Ga–Se glasses, but among like tellurides it did worse than assuming none. Other temperatures are unchecked, and many such glasses soften or crystallise below 600 K.", "at_300_k_w_per_m_k": 0.123, "along_x_y_and_z_at_300_k_w_per_m_k": [0.115, 0.139, 0.116], "by_temperature_w_per_m_k": {"100 K": 0.116, "150 K": 0.12, "200 K": 0.122, "250 K": 0.123, "300 K": 0.123, "400 K": 0.124, "500 K": 0.124, "600 K": 0.124}}, "dielectric_response": {"method": "Perturbation theory in r²SCAN+rVV10 by our DFT code, on one shifted k-point, with the ions' part from the harmonic modes at Γ. One soft mode can dominate that part in a cell.", "known_error": "These weren't checked against measurements, and defect levels in a quenched cell's gap can inflate them. In 99 chalcogenide cells the electronic constant was a median 6% above that of a method in VASP, and the static one 9%. In this cell, the program warned that the k-points may be too few for this response.", "electronic_dielectric_constant": 12.8, "static_dielectric_constant": 22.9, "mean_born_charges_e": {"Ge": 2.41, "Se": -1.74, "Si": 2.53, "Te": -0.02}}, "run_times": ["r²SCAN+rVV10 relaxation, perturbation theory with a field and Allen–Feldman sums in our DFT code (100 atoms): 3,135 s on 16 vCPUs (AMD EPYC)."]}